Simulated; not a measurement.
{"formula": "HgSiSe3", "space_group": "P-1", "property": "spin–orbit splittings at the band edges", "method": {"name": "r²SCAN with spin–orbit coupling", "program": "dft", "known_error": "In our tests on 11 semiconductors with no atom heavier than tellurium, r²SCAN's split-off energies were typically 5% under the measured ones (in Carrier and Wei, arXiv:cond-mat/0403409), while its gaps are usually too narrow, and its spin splittings have had only one test against measurement (Sakano et al., arXiv:1205.3005)."}, "notes": ["The bands, and so the gap, were made self-consistent with spin–orbit coupling, with no atom moved.", "The crystal has an inversion, which with time reversal keeps every level twofold, so no band's spins are split.", "Coordinates of k are in the reciprocal axes of the conventional cell.", "The remaining notes are on the crystal's structure and ground state.", "The gap in r²SCAN+rVV10 is typically 20 to 30% too narrow, by our tests."], "values": {"r²SCAN_gap_without_the_coupling_eV": 1.67, "r²SCAN_gap_with_the_coupling_eV": 1.67, "valence_top_at": "near k = (0.29, −0.58, 0.02)", "conduction_bottom_at": "near k = (−0.14, 0.54, 0.1)", "valence_spin_splitting_meV": 0, "valence_spin_splitting_coefficient_α_eV_Å": 0, "conduction_spin_splitting_meV": 0, "conduction_spin_splitting_coefficient_α_eV_Å": 0}, "structure": {"cell": {"a": 6.341, "b": 6.575, "c": 7.566, "alpha": 100.86, "beta": 89.78, "gamma": 119.39}, "sites": [["Hg", "2i", 0.1869, 0.3912, 0.3663], ["Si", "2i", 0.4182, 0.8236, 0.8251], ["Se", "2i", 0.0674, 0.4634, 0.7613], ["Se", "2i", 0.363, 0.1467, 0.9202], ["Se", "2i", 0.3677, 0.14, 0.4226]], "relaxed_in": "r²SCAN+rVV10", "starting_structure": "a calculated one from the Alexandria database"}, "ground_state": {"method": "r²SCAN+rVV10", "program": "dft", "energy_above_hull_meV_per_atom": 31, "magnetic_order": "none"}, "notes_on_the_results": {"notes": ["Without the coupling, neither edge is a threefold level that lies clear of the other bands, so no split-off energy is given."]}, "run_times": {"this_property": ["r²SCAN single point (10 atoms, 48 k-points): 8 s on 4 vCPUs (AMD EPYC).", "r²SCAN single point (10 atoms, 168 k-points): 6 s on 16 vCPUs (AMD EPYC).", "r²SCAN single point with band energies, 2 runs (10 atoms, 48 k-points): 6 s (bands at 181 k-points) and 16 s (bands at 87 k-points) on 16 vCPUs.", "r²SCAN single point with band energies, 2 runs (10 atoms, 48 k-points, bands at 15 k-points): 7 to 10 s each on 4 vCPUs (AMD EPYC).", "r²SCAN+SOC single point with band energies (10 atoms, 48 k-points, with a search for the band edges over many further k-points): 39 s on 16 vCPUs (Intel Xeon).", "Together these used 20 vCPU-minutes."]}}